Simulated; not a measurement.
{"formula": "Ta6Al7", "space_group": "R-3m", "property": "electric field gradients and quadrupole couplings", "method": {"name": "r²SCAN", "program": "dft", "known_error": "In our tests on 74 crystals, 83 quadrupole couplings of various elements lay typically 10% from the measured ones, and within 25% four times in five, though small ones can be far off."}, "notes": ["The gradients are for atoms at rest. Vzz is the tensor's principal value of largest size. A coupling is the size of eQVzz/h, for the isotope's tabulated quadrupole moment Q (Stone, IAEA, INDC(NDS)-0833, 2021). A site's number counts its element's sites in the structure's order.", "Spin–orbit coupling is left out, which can move the gradients at and beside Ta. In our tests it moved some heavy elements' by next to nothing, and Bi's in Bi₂Se₃ by over half."], "caution": "Some of these results are doubtful; see the notes after them.", "structure": {"cell": {"a": 5.115, "c": 27.634}, "sites": [["Ta", "6c", 0, 0, 0.1658], ["Ta", "6c", 0, 0, 0.3519], ["Ta", "6c", 0, 0, 0.4539], ["Al", "3a", 0, 0, 0], ["Al", "18h", 0.1646, 0.8354, 0.7448]], "relaxed_in": "r²SCAN", "starting_structure": "a calculated one from the Open Quantum Materials Database"}, "values": {"sites": {"Ta1": {"Vzz_1e21_V_per_m2": 18.4, "asymmetry": 0.0, "isotope": "181Ta", "quadrupole_coupling_size_MHz": 1410, "highest_NQR_line_MHz": 302}, "Ta2": {"Vzz_1e21_V_per_m2": -7.37, "asymmetry": 0.0, "isotope": "181Ta", "quadrupole_coupling_size_MHz": 565, "highest_NQR_line_MHz": 121}, "Ta3": {"Vzz_1e21_V_per_m2": 10.1, "asymmetry": 0.0, "isotope": "181Ta", "quadrupole_coupling_size_MHz": 777, "highest_NQR_line_MHz": 166}, "Al1": {"Vzz_1e21_V_per_m2": 0.08, "asymmetry": 0.0, "Vzz_axis": "along c", "isotope": "27Al", "quadrupole_coupling_size_MHz": 0.266, "highest_NQR_line_MHz": 0.08}, "Al2": {"Vzz_1e21_V_per_m2": 0.57, "asymmetry": 0.43, "Vzz_axis": "at right angles to c", "isotope": "27Al", "quadrupole_coupling_size_MHz": 2.03, "highest_NQR_line_MHz": 0.588}}}, "ground_state": {"method": "r²SCAN", "program": "dft", "energy_above_hull_meV_per_atom": 27, "magnetic_order": "none"}, "notes_on_the_results": {"notes": ["At Al1, a coarser mesh of k-points changes the gradient by 26%.", "By Löwdin's projections, Al1's p orbital along the axis of Vzz holds 0.71 electrons, and the two across it 0.82 each on average; Al2's p orbital along the axis of Vzz holds 0.71 electrons, and the two across it 0.85 each on average. These counts move charge from anions to cations, so they compare only between sites with like neighbours, and to about 0.03 electron. In our tests an imbalance of under 0.2 electron followed the gradient poorly.", "At Ta1, Ta2 and Ta3, a coarser mesh of k-points may change the gradient by up to a quarter, or by 0.04 × 10²¹ V/m² where it is small."]}, "run_times": {"this_property": ["r²SCAN single point with electric field gradients (13 atoms, 1,323 k-points): 8 s on 16 vCPUs (AMD EPYC).", "r²SCAN single point with electric field gradients (13 atoms, 500 k-points): 10 s on 4 vCPUs (AMD EPYC).", "r²SCAN single point (13 atoms, 500 k-points): 20 s on 4 vCPUs (AMD EPYC).", "Together these used 4.1 vCPU-minutes."]}}